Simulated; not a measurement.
{"formula": "C6H9ClCuN2O4", "space_group": "P-1", "property": "relaxed structure and formation energy", "method": {"name": "r²SCAN+rVV10", "program": "dft", "known_error": "On molecular and organic crystals with hydrogen in our tests, none with a Hubbard U, it put 14 formation energies 0.1 eV per atom below their measured enthalpies, and made volumes 5% too small, on average. Its competing phases and elements may have used any of our builds. Put on one zero, their energies agreed within 0.13 meV per atom in nine of ten, but about one magnetic run in fifty ended in another state."}, "notes": ["The hull is built from a list of measured and predicted phases of these elements, in the same method. Most of those were relaxed by a learned potential and then loosely by DFT, which in a few left the potential's cell as it was.", "In our tests the cohesive energies of 22 transition metals missed by 0.4 eV per atom on average, and a compound carries its elements' errors in proportion.", "The formation energy leaves out zero-point energy, which matters with so much hydrogen.", "An organic compound can lie far above the hull and still keep, since its bonds change only over high barriers.", "The groups are judged by their atoms' distances, and leave out bonds to metals.", "A label such as N1 counts that element's sites, in the structure's order.", "The formation energy is relative to N₂ molecules, H₂ molecules, fcc Cu, graphite, O₂ molecules and Cl₂ molecules.", "Our list of phases has no other structure of this formula, so none was compared.", "r²SCAN binds monovalent Cu in oxides too weakly against divalent Cu and the metal, by about 0.1 eV for each Cu atom in our test against measurement. So it makes Cu₂O unstable against CuO and Cu, though the real one is stable. r²SCAN binds monovalent Cu in halides too weakly against divalent Cu and the metal, by 0.3 to 0.5 eV for each Cu atom in our tests against measurement. So it makes the real CuCl, CuBr and CuI unstable, and halides with less Cu too stable.", "Without a U, the gap in r²SCAN+rVV10 of a compound with moments on an open d shell can be several times too narrow.", "r²SCAN+rVV10 can choose the wrong magnetic order, or give one to a crystal that really has none."], "structure": {"cell": {"a": 3.818, "b": 10.968, "c": 11.37, "alpha": 113.76, "beta": 95.94, "gamma": 96.25}, "sites": [["N", "2i", 0.065, 0.0647, 0.2462], ["N", "2i", 0.264, 0.3115, 0.2413], ["H", "2i", 0.0463, 0.1052, 0.7512], ["H", "2i", 0.1044, 0.7687, 0.2526], ["H", "2i", 0.2764, 0.9859, 0.9251], ["H", "2i", 0.2644, 0.616, 0.0804], ["H", "2i", 0.264, 0.1218, 0.5088], ["H", "2i", 0.3117, 0.7946, 0.4888], ["H", "2i", 0.4113, 0.2954, 0.7985], ["H", "2i", 0.3974, 0.6355, 0.5856], ["H", "2i", 0.4482, 0.9699, 0.5928], ["Cu", "2i", 0.3379, 0.4806, 0.2172], ["C", "2i", 0.0206, 0.2161, 0.1462], ["C", "2i", 0.0768, 0.9077, 0.8503], ["C", "2i", 0.1429, 0.7456, 0.9566], ["C", "2i", 0.3065, 0.1601, 0.3418], ["C", "2i", 0.4063, 0.2857, 0.3388], ["C", "2i", 0.4646, 0.1282, 0.4485], ["O", "2i", 0.0259, 0.6235, 0.9401], ["O", "2i", 0.0894, 0.1798, 0.7247], ["O", "2i", 0.376, 0.8254, 0.0451], ["O", "2i", 0.3689, 0.6316, 0.169], ["Cl", "2i", 0.1598, 0.4298, 0.6342]], "relaxed_in": "r²SCAN+rVV10", "before_relaxation": {"source": "a measured one from the Crystallography Open Database", "space_group": "P-1", "cell": {"a": 3.851, "b": 11.401, "c": 11.559, "alpha": 111.34, "beta": 96.29, "gamma": 98.63}, "sites": [["N", "2i", 0.0636, 0.0724, 0.2531], ["N", "2i", 0.2573, 0.3122, 0.2435], ["H", "2i", 0.07, 0.113, 0.749], ["H", "2i", 0.141, 0.801, 0.271], ["H", "2i", 0.2366, 0.9662, 0.9103], ["H", "2i", 0.245, 0.603, 0.086], ["H", "2i", 0.2627, 0.1295, 0.5047], ["H", "2i", 0.3616, 0.7915, 0.49], ["H", "2i", 0.401, 0.329, 0.821], ["H", "2i", 0.4421, 0.648, 0.5917], ["H", "2i", 0.4659, 0.9392, 0.5733], ["Cu", "2i", 0.3417, 0.4746, 0.2117], ["C", "2i", 0.0189, 0.2172, 0.1504], ["C", "2i", 0.0737, 0.9018, 0.8443], ["C", "2i", 0.143, 0.7469, 0.9539], ["C", "2i", 0.2962, 0.1676, 0.3472], ["C", "2i", 0.3946, 0.2876, 0.3423], ["C", "2i", 0.4463, 0.1391, 0.457], ["O", "2i", 0.0314, 0.6292, 0.9388], ["O", "2i", 0.0742, 0.1824, 0.7331], ["O", "2i", 0.3661, 0.8261, 0.041], ["O", "2i", 0.399, 0.6127, 0.1521], ["Cl", "2i", 0.1484, 0.4369, 0.6438]]}}, "values": {"formation_energy_eV_per_atom": -0.513, "energy_above_hull_meV_per_atom": 181, "cohesive_energy_eV_per_atom": 4.59, "band_gap_eV": 1.64, "gap_is_direct": false, "least_direct_gap_eV": 1.65, "density_g_per_cm3": 2.11, "volume_Å3_per_atom": 9.29, "magnetic_order": "antiferromagnetic", "kind_of_order_is_decided_in_this_method": true, "net_moment_μB_per_formula_unit": 0.0, "covalent_groups_of_non_metals_per_formula_unit": {"C6H5N2O2": 1, "H2O": 2}, "dimensions_of_bonding": 1, "is_polar": false, "nearest_neighbours_Å": {"H–O": 0.97, "H–C": 1.08, "C–O": 1.23, "N–C": 1.33, "Cu–O": 1.94, "Cu–Cl": 2.25}, "neighbours": {"N1": "2 C at 1.33 and 1.34 Å (118° apart)", "N2": "2 C at 1.33 and 1.34 Å (119° apart) and 1 Cu at 1.98 Å", "H1": "1 O at 0.98 Å, facing 1 N at 1.88 Å (O–H···N 165°)", "H2 and H4": "1 O at 0.97 to 0.98 Å, facing 1 O at 1.79 to 1.89 Å (O–H···O 163 to 166°)", "H3, H5, H6, H8 and H9": "1 C at 1.08 to 1.09 Å", "H7": "1 O at 1.02 Å, facing 1 O at 1.55 Å (O–H···O 170°)", "Cu": "2 O at 1.94 and 1.98 Å, 1 N at 1.98 Å and 2 Cl at 2.25 and 2.68 Å [CuO₂NCl₂ square pyramid]", "C1 and C4": "1 N at 1.34 Å and 2 C at 1.39 to 1.49 Å", "C2 and C5": "1 H at 1.08 Å, 1 N at 1.33 Å and 1 C at 1.39 to 1.40 Å (N–C–C 121 to 122°)", "C3": "2 O at 1.23 and 1.30 Å (125° apart) and 1 C at 1.49 Å", "C6": "3 H at 1.09 Å and 1 C at 1.48 Å", "O1": "1 C at 1.30 Å and 1 Cu at 1.98 Å (C–O–Cu 115°)", "O2": "2 H at 0.97 and 0.98 Å (107° apart)", "O3": "1 C at 1.23 Å", "O4": "2 H at 0.98 and 1.02 Å (110° apart) and 1 Cu at 1.94 Å", "Cl": "2 Cu at 2.25 and 2.68 Å (101° apart)"}, "shortest_distances_of_other_pairs_Å": {"Cu–C": 2.77, "Cu–Cu": 3.82}, "lowest_mixture_of_other_formulas": [{"formula": "NH4HCO3", "space_group": "Pccn", "share_of_atoms": 0.435, "formation_energy_eV_per_atom": -0.965, "structure_is_from": "the Materials Project"}, {"formula": "NH4Cl", "space_group": "P-43m", "share_of_atoms": 0.261, "formation_energy_eV_per_atom": -0.706, "structure_is_from": "the Materials Project"}, {"formula": "C", "share_of_atoms": 0.196}, {"formula": "CO2", "space_group": "Pa-3", "share_of_atoms": 0.065, "formation_energy_eV_per_atom": -1.384, "structure_is_from": "the Materials Project"}, {"formula": "Cu", "share_of_atoms": 0.043}], "energy_above_that_mixture_meV_per_atom": 181}, "measured": ["The calculation began from the structure of COD 8103314 (Zeitschrift für Kristallographie - New Crystal Structures 227, 207, 2012).", "Measured: volume 10.00 Å³/atom (296 K, diffraction)."], "notes_on_the_results": {"notes": ["DFT reaches this structure both by itself and after a learned potential has taken the relaxation's first steps. No distortion of lower symmetry was looked for, except any that an order of spins or orbitals brings, so the crystal may be unstable against one.", "Its volume ends 7% smaller than in the measured structure from which it began. The calculation leaves out thermal and zero-point expansion.", "Through its 1 N, 2 O and 2 Cl, Cu shares corners with 2 Cu (Cu–Cl–Cu 101°). That count leaves out C.", "The strongest bonds, judged by their lengths, form chains and separate H₂O groups, and the shortest contact between those is H–O at 1.55 Å. Between atoms other than H it is O–O at 2.56 Å.", "The relaxed crystal is itself among the listed phases, and the Materials Project or the COD lists a sample in its space group.", "The band gap is indirect, from the zone-boundary point k = (0, 0, 0.5) to the zone-boundary point k = (−0.5, 0.5, 0.5). The least direct gap lies at the zone-boundary point k = (0, 0, 0.5). Here k is in the reciprocal axes of the conventional cell."]}, "run_times": {"relaxation_and_ground_state": ["The learned potential PET-MAD, first guess at the structure, which DFT may not use (46 atoms): 29 s on 4 vCPUs (AMD EPYC).", "r²SCAN+rVV10 single point, 25 runs: from 6 s (46 atoms, 20 k-points, light settings) to 19 s (92 atoms, 10 k-points, spin-polarised, light settings) on 16 vCPUs (AMD EPYC), summing to 5.6 min.", "r²SCAN+rVV10 relaxation, 5 runs (46 atoms, spin-polarised): from 13 s (20 k-points, 2 steps) to 90 s (90 k-points, 3 steps) on 16 vCPUs (AMD EPYC), summing to 3.6 min.", "r²SCAN+rVV10 single point with band energies, 2 runs (46 atoms, 90 k-points, spin-polarised): 1.8 min (bands at 53 k-points) and 2.5 min (bands at 105 k-points) on 16 vCPUs (AMD EPYC).", "Together these used 3.6 vCPU-hours."]}}